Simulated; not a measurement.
{"formula": "LiSr2Si3", "space_group": "Fddd", "property": "surface energy and work function", "of": {"face": "(0 0 1)", "termination": "half a plane of Sr, with LiSi3 at 2.28 Å beneath it as cut"}, "method": {"name": "r²SCAN on a slab", "program": "dft", "known_error": "In our r²SCAN tests, work functions were 0.2 eV too low on average and up to 0.7 (37 faces of 16 crystals), and five elements' mean surface energies within 21% of measurement; compounds' are untested."}, "notes": ["The surface stress is rough: in our test on one face of a metal, it went from 0.8 to 1.9 N/m with the mesh and the thickness.", "The cut leaves half of one plane on each side, and a face that ends in a whole plane can have very different values.", "The cut breaks 25.3 Sr–Si (3.34 to 3.44 Å) and 12.7 Li–Sr (3.35 to 3.36 Å) bonds per nm², for the two new faces together.", "The slab is bare and stoichiometric. A learned potential (PET-OMat) chose its cut and starting positions, from which r²SCAN relaxed it. A reconstruction may have been missed, and no other thickness was tried."], "caution": "Some of these results are doubtful; see the notes after them.", "structure": {"origin_choice": 2, "cell": {"a": 8.523, "b": 14.813, "c": 18.245}, "sites": [["Li", "16f", 0.125, 0.2922, 0.125], ["Sr", "16g", 0.125, 0.125, 0.0009], ["Sr", "16g", 0.125, 0.125, 0.5006], ["Si", "16f", 0.125, 0.4642, 0.125], ["Si", "32h", 0.1154, 0.2949, 0.878]], "relaxed_in": "r²SCAN", "starting_structure": "a calculated one from the Materials Project", "slab": {"atoms": 48, "thickness_A": 18.2, "surface_cell": {"a": 8.52, "b": 8.55, "gamma": 60.1}}}, "values": {"surface_energy_J_per_m2": 0.94, "work_function_eV": 2.01, "tensile_surface_stress_averaged_over_directions_N_per_m": -0.4, "outer_atoms_move_out_from_slab_middle_A": {"Sr": {"least": -0.42, "greatest": -0.28}}}, "ground_state": {"method": "r²SCAN", "program": "dft", "energy_above_hull_meV_per_atom": 0, "magnetic_order": "none"}, "notes_on_the_results": {"notes": ["Those differ slightly, which adds to the error of any difference between the runs, and can by itself fail a check.", "Another cut of this face gives 1.0 J/m², as the mean of its two sides.", "The remaining notes are on the crystal's structure and ground state.", "The ground state's bands, in r²SCAN, touch or overlap only slightly, and that functional can close a real gap."]}, "run_times": {"this_property": ["The learned potential PET-OMat, first guess at the structure, which DFT may not use (24 atoms): 12 s on 4 vCPUs (AMD EPYC).", "The learned potential PET-OMat, screening and relaxations of candidate slabs, 4 runs: from 49 s (at most 112 atoms, 1 face) to 5.0 min (at most 112 atoms, 13 faces) on 16 vCPUs (AMD EPYC), summing to 9.7 min.", "r²SCAN relaxation in a fixed cell, 4 runs (48 atoms, cell with vacuum): from 39 s to 65 s (both of those: 20 k-points, 5 steps) on 16 vCPUs (AMD EPYC), summing to 3.8 min.", "r²SCAN single point, 6 runs: from 20 s (48 atoms, 35 k-points, cell with vacuum) to 72 s (24 atoms, 378 k-points) on 16 vCPUs (AMD EPYC), summing to 5.0 min.", "r²SCAN single point with band energies (48 atoms, 35 k-points, bands at 14 k-points, cell with vacuum): 36 s on 16 vCPUs (AMD EPYC).", "r²SCAN single point (48 atoms, 49 k-points, cell with vacuum): 1.8 min on 16 vCPUs (AMD EPYC).", "Together these used 5.6 vCPU-hours.", "These runs were for 4 cuts of its faces together."]}}